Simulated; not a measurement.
{"formula": "Bi6MgO7(PO4)2", "space_group": "C2", "property": "relaxed structure and formation energy", "method": {"name": "r²SCAN", "program": "dft", "known_error": "On oxides and halides in our tests, it missed measured formation enthalpies by 0.07 eV per atom and volumes by 1% on average. Its competing phases and elements may have used any of our builds. Put on one zero, their energies agreed within 0.13 meV per atom in nine of ten, but about one magnetic run in fifty ended in another state."}, "notes": ["The values with spin–orbit coupling rest on a further run, with no atom moved. All the others leave it out. In our tests on four compounds of Pb, formation energies lay 0.12 eV per atom below measured enthalpies on average without the coupling, and 0.03 below with it.", "The hull is built from a list of measured and predicted phases of these elements, in the same method. Most of those were relaxed by a learned potential and then loosely by DFT, which in a few left the potential's cell as it was.", "Without spin–orbit coupling, which lowers free atoms of Tl, Pb, Bi and Po, the cohesive energy is too high.", "A label such as Bi1 counts that element's sites, in the structure's order.", "Our list of phases has no other structure of this formula, so none was compared.", "With spin–orbit coupling a gap in r²SCAN is usually too narrow, so it needn't be nearer the real one than the gap without."], "caution": "Some of these results are doubtful; see the notes after them.", "values": {"formation_energy_eV_per_atom": -1.86, "energy_above_hull_meV_per_atom": 0, "cohesive_energy_eV_per_atom": 4.56, "band_gap_eV": 3.43, "gap_is_direct": true, "least_direct_gap_eV": 3.43, "density_g_per_cm3": 7.58, "volume_Å3_per_atom": 14.42, "magnetic_order": "none", "formation_energy_with_spin_orbit_eV_per_atom": -1.744, "band_gap_with_spin_orbit_eV": 3.05, "least_direct_gap_with_spin_orbit_eV": 3.05, "dimensions_of_bonding": 3, "is_polar": true, "nearest_neighbours_Å": {"P–O": 1.52, "Mg–O": 1.95, "Bi–O": 2.09}, "neighbours": {"Bi1 and Bi5": "7 O (3 at 2.18 to 2.21 and 4 at 2.55 to 2.93 Å) [more O from 3.09 Å]", "Bi2": "5 O at 2.09 to 2.63 Å", "Bi3": "8 O (4 at 2.22 to 2.43 and 4 at 2.78 to 3.02 Å) [1 more O at 3.31 Å]", "Bi4": "6 O at 2.19 to 2.74 Å [1 more O at 3.09 Å]", "Bi6": "7 O (3 at 2.20 to 2.22 and 4 at 2.51 to 2.87 Å)", "Mg": "5 O at 1.95 to 2.20 Å [distorted MgO₅ trigonal bipyramid]", "P1 and P2": "4 O at 1.52 to 1.57 Å", "O1 and O2": "4 Bi at 2.19 to 2.43 Å", "O3, O7 and O8": "4 Bi (3 at 2.09 to 2.31 and 1 at 2.63 to 2.93 Å)", "O4": "4 Bi (3 at 2.19 to 2.26 and 1 at 2.82 Å)", "O5 and O11": "1 P at 1.52 to 1.56 Å and 2 Bi (1 at 2.38 to 2.58 and 1 at 2.70 to 3.02 Å)", "O6 and O15": "1 Mg at 1.95 Å and 2 Bi at 2.12 to 2.20 Å", "O9 and O13": "1 P at 1.54 to 1.55 Å and 3 Bi at 2.63 to 2.96 Å", "O10": "1 P at 1.52 Å and 1 Bi at 2.52 Å (P–O–Bi 142°)", "O12": "1 P at 1.57 Å, 1 Mg at 2.11 Å and 2 Bi at 2.55 and 2.78 Å", "O14": "1 P at 1.55 Å, 1 Mg at 1.98 Å and 1 Bi at 2.96 Å", "O16": "1 P at 1.57 Å, 1 Mg at 2.20 Å and 2 Bi at 2.51 and 2.85 Å"}, "shortest_distances_of_other_pairs_Å": {"Bi–Mg": 3.34, "Bi–Bi": 3.41}, "lowest_mixture_of_other_formulas": [{"formula": "Bi3O3(PO4)", "space_group": "C2/m", "share_of_atoms": 0.356, "formation_energy_eV_per_atom": -1.736, "structure_is_by_analogy": true}, {"formula": "BiMgO(PO4)", "space_group": "P2_1/c", "share_of_atoms": 0.333, "formation_energy_eV_per_atom": -2.369, "structure_is_by_analogy": true}, {"formula": "Bi24O33(PO4)2", "space_group": "P222", "share_of_atoms": 0.31, "formation_energy_eV_per_atom": -1.444, "structure_is_by_analogy": true}], "energy_above_that_mixture_meV_per_atom": -4}, "structure": {"cell": {"a": 15.386, "b": 5.468, "c": 16.961, "beta": 104.05}, "sites": [["Bi", "4c", 0.0273, 0, 0.7416], ["Bi", "4c", 0.0306, 0.4316, 0.407], ["Bi", "4c", 0.068, 0.433, 0.9214], ["Bi", "4c", 0.0977, 0.9321, 0.0868], ["Bi", "4c", 0.1474, 0.4662, 0.2397], ["Bi", "4c", 0.21, 0.9065, 0.3896], ["Mg", "4c", 0.1831, 0.4687, 0.7588], ["P", "4c", 0.1374, 0.8426, 0.5857], ["P", "4c", 0.2133, 0.959, 0.893], ["O", "2a", 0, 0.2075, 0], ["O", "2a", 0, 0.713, 0], ["O", "4c", 0.0213, 0.1712, 0.1601], ["O", "4c", 0.0371, 0.6647, 0.1598], ["O", "4c", 0.0403, 0.8199, 0.5969], ["O", "4c", 0.0623, 0.363, 0.7053], ["O", "4c", 0.0957, 0.1501, 0.3394], ["O", "4c", 0.1031, 0.6349, 0.3404], ["O", "4c", 0.1486, 0.6929, 0.5117], ["O", "4c", 0.1611, 0.1106, 0.5778], ["O", "4c", 0.1718, 0.9642, 0.9659], ["O", "4c", 0.1695, 0.1724, 0.835], ["O", "4c", 0.1836, 0.4923, 0.0872], ["O", "4c", 0.189, 0.7166, 0.8448], ["O", "4c", 0.2081, 0.83, 0.262], ["O", "4c", 0.2003, 0.7231, 0.6633]], "relaxed_in": "r²SCAN", "before_relaxation": {"source": "a guess, made by putting other elements into another crystal's structure, and relaxing or resizing it with learned potentials", "space_group": "C2", "cell": {"a": 15.336, "b": 5.471, "c": 17.066, "beta": 104.5}, "sites": [["Bi", "4c", 0.0269, 0, 0.7426], ["Bi", "4c", 0.0277, 0.4416, 0.406], ["Bi", "4c", 0.0708, 0.4589, 0.9245], ["Bi", "4c", 0.0955, 0.955, 0.0885], ["Bi", "4c", 0.1453, 0.4701, 0.2421], ["Bi", "4c", 0.2103, 0.9191, 0.3908], ["Mg", "4c", 0.1854, 0.4442, 0.7647], ["P", "4c", 0.1387, 0.86, 0.5818], ["P", "4c", 0.215, 0.9359, 0.8951], ["O", "2a", 0, 0.2161, 0], ["O", "2a", 0, 0.7211, 0], ["O", "4c", 0.0198, 0.1831, 0.1597], ["O", "4c", 0.0361, 0.679, 0.1597], ["O", "4c", 0.0451, 0.8287, 0.6008], ["O", "4c", 0.0655, 0.3612, 0.7065], ["O", "4c", 0.0952, 0.162, 0.3379], ["O", "4c", 0.0988, 0.6485, 0.3387], ["O", "4c", 0.1446, 0.7044, 0.508], ["O", "4c", 0.156, 0.1301, 0.5677], ["O", "4c", 0.1692, 0.9203, 0.9649], ["O", "4c", 0.177, 0.1627, 0.8417], ["O", "4c", 0.1811, 0.4492, 0.0807], ["O", "4c", 0.1859, 0.7063, 0.8406], ["O", "4c", 0.2087, 0.8354, 0.265], ["O", "4c", 0.2101, 0.7554, 0.6567]]}}, "notes_on_the_results": {"notes": ["DFT reaches this structure both by itself and after a learned potential has taken the relaxation's first steps. No distortion of lower symmetry was looked for, except any that an order of spins or orbitals brings, so the crystal may be unstable against one.", "Through its 5 to 8 O, each Bi shares edges with 4 to 7 Bi, 0 to 1 Mg and 0 to 1 P, and corners with 1 to 4 Bi, 0 to 2 Mg and 2 P. Through its 5 O, Mg shares edges with 3 Bi, and corners with 3 Bi and 3 P. Through its 4 O, P1 shares an edge with 1 Bi, and corners with 6 Bi and 1 Mg. Through its 4 O, P2 shares an edge with 1 Bi, and corners with 6 Bi and 2 Mg.", "The formation energy is relative to rhombohedral Bi, hcp Mg, black P (measured enthalpies usually start from red P or else from white P, which lies higher) and O₂ molecules.", "The relaxed crystal is itself among the listed phases, one built by analogy with a form of Bi₆ZnP₂O₁₅.", "No moments survive from a start with parallel spins.", "The band gap is direct, at the zone-boundary point k = (0, 0, 0.5). Here k is in the reciprocal axes of the conventional cell.", "Its band edges weren't searched for again with spin–orbit coupling, so its gap with that may be too wide.", "Without spin–orbit coupling, a wide gap in r²SCAN of an oxide of Bi is typically within about 10% of the measured edge of absorption."]}, "run_times": {"relaxation_and_ground_state": ["The learned potential PET-MAD, first guess at the structure, which DFT may not use (48 atoms): 21 s on 4 vCPUs (AMD EPYC).", "r²SCAN single point, 3 runs (48 atoms): from 14 s (15 k-points) to 31 s (25 k-points, spin-polarised) on 16 vCPUs (AMD EPYC), summing to 76 s.", "r²SCAN relaxation, 4 runs (48 atoms): from 24 s (15 k-points, 4 steps) to 70 s (25 k-points, 11 steps) on 16 vCPUs (AMD EPYC), summing to 2.8 min.", "r²SCAN single point with band energies, 2 runs (48 atoms, 25 k-points): 47 s (bands at 39 k-points) and 49 s (bands at 50 k-points) on 16 vCPUs (AMD EPYC).", "r²SCAN+SOC single point with band energies (48 atoms, 15 k-points, bands at 9 k-points): 69 s on 16 vCPUs (AMD EPYC).", "Together these used 1.8 vCPU-hours."]}}